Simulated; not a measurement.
{"formula": "CsOH", "space_group": "Cmcm", "property": "relaxed structure and ground state", "method": {"name": "revPBE", "program": "dft", "in_general": "The crystal is relaxed with density functional theory in a plane-wave PAW code, using revPBE, a GGA functional, with spin. DFT starts from a learned potential's guess (PET-MAD or PET-OMat) where that lies near the starting structure, and from the starting structure too where the guess goes far. A few collinear magnetic orders are tried wherever a moment survives, and the relaxation keeps the starting symmetry unless such an order lowers it. All this is at 0 K, for perfectly ordered crystals, without zero-point energy, spin–orbit coupling, a Hubbard U or long-range dispersion forces.", "caveats": ["At room temperature it is in Cmcm, with each H in one of two places at random. This is an ordered model of it."]}, "structure": {"cell": {"a": 4.621, "b": 16.986, "c": 4.63}, "sites": [["Cs", "4c", 0, 0.1689, 0.25], ["O", "4c", 0, 0.3415, 0.25], ["H", "4c", 0, 0.3986, 0.25]], "relaxed_in": "revPBE", "starting_structure": "a calculated one from the Materials Project", "before_relaxation": {"space_group": "Cmc2_1", "cell": {"a": 4.322, "b": 11.383, "c": 4.504}, "sites": [["Cs", "4a", 0, 0.1384, 0], ["O", "4a", 0, 0.4083, 0.0287], ["H", "4a", 0, 0.467, 0.8709]]}}, "values": {"volume_Å3_per_atom": 30.28, "density_g_per_cm3": 2.74, "formation_energy_eV_per_atom": -1.186, "band_gap_eV": 2.37, "least_direct_gap_eV": 2.4, "magnetic_order": "none"}, "notes_on_the_results": {"notes": ["Relaxed CsOH: space group Cmcm, 6 atoms in the primitive cell, 30.28 Å³ per atom, 2.74 g/cm³", "The crystal began in space group Cmc2_1 with 6 atoms in the primitive cell, and ended within 0.03 Å of this higher symmetry.", "Neighbours: Cs has 5 O (1 at 2.93 and 4 at 3.28 Å) [CsO₅ square pyramid]. O has 1 H at 0.97 Å and 5 Cs (1 at 2.93 and 4 at 3.28 Å). H has 1 O at 0.97 Å.", "The strongest bonds, judged by their lengths, form layers, and the shortest contact between those is H–H at 4.15 Å.", "DFT ends in this structure from a learned potential's guess, which lay near the starting structure.", "Formation energy: −1.186 eV per atom, from bcc Cs (space group Im-3m), O₂ molecules and H₂ molecules.", "Magnetism: no moments survive from a start with parallel spins.", "Band gap (revPBE): 2.37 eV, indirect, from the zone-boundary point k = (0.5, 0.5, 0.5) to Γ. The least direct gap is 2.40 eV, at Γ. Here k is in the reciprocal axes of the conventional cell."]}, "run_times": {"this_calculation": ["revPBE single point (6 atoms, 96 k-points, spin-polarised): 7 s on 4 vCPUs (Intel Xeon).", "revPBE relaxation, 3 runs (6 atoms): from 7 s (75 k-points, 2 steps) to 29 s (96 k-points, 21 steps) on 4 vCPUs (Intel Xeon), summing to 49 s.", "revPBE single point with band energies, 6 runs (6 atoms, 75 k-points): from 6 s (bands at 15 k-points) to 12 s (bands at 83 k-points) on 4 vCPUs (Intel Xeon), summing to 43 s.", "Together these used 6.6 vCPU-minutes."]}}